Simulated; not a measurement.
{"series": "A molecule breaks one of a surface atom's bonds (the etchant: H₂O; the surface: Si₀.₅Ge₀.₅(100)-(2×1), with one H on each dimer atom; the site: 3; the bond: to *Si (a back bond); the atom's end groups: (OH)₃; the atom's bonds to the solid: 1; the earlier steps: 2 × H₂O)", "what_changes": "the proton's relay", "about": "These values are gathered from the members' own records, and the series may have further members that aren't given here. A pair of members is compared in the methods that have both. The methods disagree on it if two put it in opposite orders, each by more than any stated margin, and it's otherwise too close to tell if one is within that margin. Signs are counted likewise. A percentage is null where the mean size is within the margin. Agreement between methods doesn't show that they're right.", "quantities": [{"quantity": "the adsorption energy, in eV", "methods_and_checks": ["Plane-wave PAW DFT on slabs in VASP 6.6.1, with no zero-point terms. A learned potential proposed the structures, r²SCAN+rVV10 converged them, and any other method is a single point on those. Where 17 saddles from the same search were set against experiments, mostly for small molecules on silicon and metals, r²SCAN+rVV10's energy from the gas was off by 0.38 eV on average (70% of their mean size), and too low in 16. Against seven measured activation energies of eliminations from silanes, halodisilanes and germanes in the gas, r²SCAN+rVV10 with zero-point terms was off by 0.18 eV on average (8%), and missed our mark on the changes between like reactions (0.28 eV off, or about 100% of their mean size). On those molecules ωB97M-V (7%) and CCSD(T) (5%) met our marks. The highest step of one atom's removal didn't predict the measured activation energies of eight whole etches of Si and SiO₂, and missed our mark. Three of those, all by halogens or their atoms, had a stage for which no path to a stable product was found, and the other five were off by 0.8 eV on average (about 80%). These checks, and any counts of repeated searches, are from calculations in our DFT code, another code. The quickest 26 of 28 steps that were searched afresh in both codes had the same sort of outcome, though in one a search found only a part of the path. Their r²SCAN+rVV10 barriers and other energies differed by a mean 0.018 eV (under 2%), and by at most 0.05 eV but for two reaction energies (0.13 and 0.28 eV), whose searches probably found different products. The other 2 weren't compared. RPBE has no dispersion term, so can put a state that dispersion binds, as it does a large adsorbed molecule, far too high. The methods' agreement is therefore also counted without it. A value “on a cluster” is a hybrid's on the slab, corrected to the named method on a cluster that is cut from it, and so isn't independent of that hybrid's."], "members": [{"member": "H₂O", "note": "Its own record lists a doubt. Earlier steps left its group in a pit, and the value includes the relief of any strain there.", "r²SCAN+rVV10": -1.12, "HSE06-D3(BJ)": -1.04, "rev-vdW-DF2": -1.06, "RPBE": -0.49, "ωB97M-V on a cluster": -1.0}, {"member": "none", "note": "Its own record lists a doubt. Earlier steps left its group in a pit, and the value includes the relief of any strain there.", "r²SCAN+rVV10": -0.49, "CCSD(T) on a cluster": -0.4, "HSE06-D3(BJ)": -0.43, "rev-vdW-DF2": -0.44, "RPBE": -0.16, "ωB97M-V on a cluster": -0.42}], "agreement": {"margin": 0.03, "all methods but RPBE and ωB97M-V on a cluster and CCSD(T) on a cluster": {"on_each_member's_sign": {"agree": 2, "disagree": 0}, "on_each_pair's_order": {"agree": 1, "disagree": 0}}, "all methods": {"on_each_member's_sign": {"agree": 2, "disagree": 0}, "on_each_pair's_order": {"agree": 1, "disagree": 0}}, "HSE06-D3(BJ) against r²SCAN+rVV10": {"on_each_member's_sign": {"agree": 2, "disagree": 0}, "on_each_pair's_order": {"agree": 1, "disagree": 0}, "mean_difference": 0.07, "mean_absolute_difference_as_percent_of_the_mean_size": 8.7, "mean_absolute_difference_in_changes_between_members_as_percent_of_their_mean_size": 3.2}, "rev-vdW-DF2 against r²SCAN+rVV10": {"on_each_member's_sign": {"agree": 2, "disagree": 0}, "on_each_pair's_order": {"agree": 1, "disagree": 0}, "mean_difference": 0.055, "mean_absolute_difference_as_percent_of_the_mean_size": 6.8, "mean_absolute_difference_in_changes_between_members_as_percent_of_their_mean_size": 1.6}, "RPBE against r²SCAN+rVV10": {"on_each_member's_sign": {"agree": 2, "disagree": 0}, "on_each_pair's_order": {"agree": 1, "disagree": 0}, "mean_difference": 0.48, "mean_absolute_difference_as_percent_of_the_mean_size": 59.6, "mean_absolute_difference_in_changes_between_members_as_percent_of_their_mean_size": 47.6}, "ωB97M-V on a cluster against r²SCAN+rVV10": {"on_each_member's_sign": {"agree": 2, "disagree": 0}, "on_each_pair's_order": {"agree": 1, "disagree": 0}, "mean_difference": 0.095, "mean_absolute_difference_as_percent_of_the_mean_size": 11.8, "mean_absolute_difference_in_changes_between_members_as_percent_of_their_mean_size": 7.9}}}, {"quantity": "the reaction energy, in eV", "methods_and_checks": ["Plane-wave PAW DFT on slabs in VASP 6.6.1, with no zero-point terms. A learned potential proposed the structures, r²SCAN+rVV10 converged them, and any other method is a single point on those. Where 17 saddles from the same search were set against experiments, mostly for small molecules on silicon and metals, r²SCAN+rVV10's energy from the gas was off by 0.38 eV on average (70% of their mean size), and too low in 16. Against seven measured activation energies of eliminations from silanes, halodisilanes and germanes in the gas, r²SCAN+rVV10 with zero-point terms was off by 0.18 eV on average (8%), and missed our mark on the changes between like reactions (0.28 eV off, or about 100% of their mean size). On those molecules ωB97M-V (7%) and CCSD(T) (5%) met our marks. The highest step of one atom's removal didn't predict the measured activation energies of eight whole etches of Si and SiO₂, and missed our mark. Three of those, all by halogens or their atoms, had a stage for which no path to a stable product was found, and the other five were off by 0.8 eV on average (about 80%). These checks, and any counts of repeated searches, are from calculations in our DFT code, another code. The quickest 26 of 28 steps that were searched afresh in both codes had the same sort of outcome, though in one a search found only a part of the path. Their r²SCAN+rVV10 barriers and other energies differed by a mean 0.018 eV (under 2%), and by at most 0.05 eV but for two reaction energies (0.13 and 0.28 eV), whose searches probably found different products. The other 2 weren't compared. RPBE has no dispersion term, so can put a state that dispersion binds, as it does a large adsorbed molecule, far too high. The methods' agreement is therefore also counted without it. A value “on a cluster” is a hybrid's on the slab, corrected to the named method on a cluster that is cut from it, and so isn't independent of that hybrid's. A relay comes back unchanged, so it can't change this energy. Any differences here only show which forms of the surface and the product each case's search found."], "members": [{"member": "H₂O", "note": "Its own record lists a doubt. Earlier steps left its group in a pit, and the value includes the relief of any strain there.", "r²SCAN+rVV10": 0.14, "HSE06-D3(BJ)": 0.27, "rev-vdW-DF2": 0.23, "RPBE": -0.51, "ωB97M-V on a cluster": 0.13}, {"member": "none", "note": "Its own record lists a doubt. Earlier steps left its group in a pit, and the value includes the relief of any strain there.", "r²SCAN+rVV10": 0.14, "CCSD(T) on a cluster": 0.09, "HSE06-D3(BJ)": 0.27, "rev-vdW-DF2": 0.23, "RPBE": -0.51, "ωB97M-V on a cluster": 0.13}], "agreement": {"margin": 0.03, "all methods but RPBE and ωB97M-V on a cluster and CCSD(T) on a cluster": {"on_each_member's_sign": {"agree": 2, "disagree": 0}, "on_each_pair's_order": {"agree": 0, "disagree": 0, "too_close_to_tell": 1}}, "all methods": {"on_each_member's_sign": {"agree": 0, "disagree": 2}, "on_each_pair's_order": {"agree": 0, "disagree": 0, "too_close_to_tell": 1}}, "HSE06-D3(BJ) against r²SCAN+rVV10": {"on_each_member's_sign": {"agree": 2, "disagree": 0}, "on_each_pair's_order": {"agree": 0, "disagree": 0, "too_close_to_tell": 1}, "mean_difference": 0.13, "mean_absolute_difference_as_percent_of_the_mean_size": 92.9, "mean_absolute_difference_in_changes_between_members_as_percent_of_their_mean_size": null}, "rev-vdW-DF2 against r²SCAN+rVV10": {"on_each_member's_sign": {"agree": 2, "disagree": 0}, "on_each_pair's_order": {"agree": 0, "disagree": 0, "too_close_to_tell": 1}, "mean_difference": 0.09, "mean_absolute_difference_as_percent_of_the_mean_size": 64.3, "mean_absolute_difference_in_changes_between_members_as_percent_of_their_mean_size": null}, "RPBE against r²SCAN+rVV10": {"on_each_member's_sign": {"agree": 0, "disagree": 2}, "on_each_pair's_order": {"agree": 0, "disagree": 0, "too_close_to_tell": 1}, "mean_difference": -0.65, "mean_absolute_difference_as_percent_of_the_mean_size": 464.3, "mean_absolute_difference_in_changes_between_members_as_percent_of_their_mean_size": null}, "ωB97M-V on a cluster against r²SCAN+rVV10": {"on_each_member's_sign": {"agree": 2, "disagree": 0}, "on_each_pair's_order": {"agree": 0, "disagree": 0, "too_close_to_tell": 1}, "mean_difference": -0.01, "mean_absolute_difference_as_percent_of_the_mean_size": 7.1, "mean_absolute_difference_in_changes_between_members_as_percent_of_their_mean_size": null}}}]}